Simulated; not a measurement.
{"formula": "Sr5Zn2Sn", "space_group": "I4/mcm", "property": "relaxed structure and formation energy", "method": {"name": "r²SCAN", "program": "dft", "known_error": "On alloys and other crystals with few anions or none in our tests, it missed measured formation enthalpies by 0.05 eV per atom and volumes by 1.5% on average. Its competing phases and elements may have used any of our builds. Put on one zero, their energies agreed within 0.13 meV per atom in nine of ten, but about one magnetic run in fifty ended in another state."}, "notes": ["A learned potential took the relaxation's first steps, and DFT finished it. No distortion of lower symmetry was looked for, except any that an order of spins or orbitals brings, so the crystal may be unstable against one.", "The values with spin–orbit coupling rest on a further run, with no atom moved and the spins started along c. All the others leave it out.", "The hull is built from a list of measured and predicted phases of these elements, in the same method. Most of those were relaxed by a learned potential and then loosely by DFT, which in a few left the potential's cell as it was.", "The states at the Fermi level are averaged over about 0.1 eV.", "A label such as Sr1 counts that element's sites, in the structure's order.", "The formation energy is relative to fcc Sr (ferromagnetic in r²SCAN, unlike the real metal; the moments lower that metal by about 8 meV per Sr atom), hcp Zn and grey Sn.", "Our list of phases has no other structure of this formula, so none was compared.", "r²SCAN puts grey tin, the reference for Sn, about 0.1 eV per atom too far below white tin, the metal (against the real difference in Mehl et al., arXiv:2010.07168). So a metal's formation energy can be about 0.1 eV too high for each Sn atom, as our fit to measured intermetallics also finds, with a wide scatter. That changes its energy above the hull only where elemental Sn is a competing phase.", "r²SCAN can give a metal moments that are too large, or that the real one lacks, and can choose the wrong order."], "caution": "Some of these results are doubtful; see the notes after them.", "structure": {"cell": {"a": 8.418, "c": 16.311}, "sites": [["Sr", "4c", 0, 0, 0], ["Sr", "16l", 0.1777, 0.6777, 0.1445], ["Zn", "8h", 0.395, 0.895, 0], ["Sn", "4a", 0, 0, 0.25]], "relaxed_in": "r²SCAN", "before_relaxation": {"source": "a calculated one from the Alexandria database", "space_group": "I4/mcm", "cell": {"a": 8.48, "c": 16.314}, "sites": [["Sr", "4c", 0, 0, 0], ["Sr", "16l", 0.1783, 0.6783, 0.1435], ["Zn", "8h", 0.3932, 0.8932, 0], ["Sn", "4a", 0, 0, 0.25]]}}, "values": {"formation_energy_eV_per_atom": -0.363, "energy_above_hull_meV_per_atom": 19, "cohesive_energy_eV_per_atom": 2.26, "band_gap_eV": 0.0, "states_at_fermi_level_per_eV_per_atom": 0.74, "unenhanced_sommerfeld_coefficient_mJ_per_K2_per_mol_of_atoms": 1.75, "density_g_per_cm3": 3.95, "volume_Å3_per_atom": 36.12, "magnetic_order": "ferromagnetic", "kind_of_order_is_decided_in_this_method": true, "net_moment_μB_per_formula_unit": 0.75, "formation_energy_with_spin_orbit_eV_per_atom": -0.364, "band_gap_with_spin_orbit_eV": 0.0, "states_at_fermi_level_with_spin_orbit_per_eV_per_atom": 0.73, "dimensions_of_bonding": 3, "is_polar": false, "nearest_neighbours_Å": {"Zn–Zn": 2.5, "Sr–Zn": 3.41, "Sr–Sn": 3.54}, "neighbours": {"Sr1": "4 Zn at 3.44 Å, 8 Sr at 3.89 Å and 2 Sn at 4.08 Å", "Sr2": "3 Zn (2 at 3.41 and 1 at 3.50 Å), 2 Sn at 3.54 Å and 4 Sr (1 at 3.85, 2 at 3.89 and 1 at 4.23 Å)", "Zn": "1 Zn at 2.50 Å and 8 Sr (4 at 3.41, 2 at 3.44 and 2 at 3.50 Å)", "Sn": "10 Sr (8 at 3.54 and 2 at 4.08 Å)"}, "lowest_mixture_of_other_formulas": [{"formula": "SrZn", "space_group": "Pnma", "share_of_atoms": 0.5, "formation_energy_eV_per_atom": -0.201, "structure_is_from": "the Materials Project"}, {"formula": "Sr2Sn", "space_group": "Pnma", "share_of_atoms": 0.375, "formation_energy_eV_per_atom": -0.753, "structure_is_from": "the Materials Project"}, {"formula": "Sr", "share_of_atoms": 0.125}], "energy_above_that_mixture_meV_per_atom": 19}, "notes_on_the_results": {"notes": ["The relaxed crystal is itself among the listed phases, one from Alexandria.", "In its magnetic order, a distortion shifts atoms by up to 0.01 Å, which is averaged out in the structure that is given."]}, "run_times": {"relaxation_and_ground_state": ["The learned potential PET-MAD, first guess at the structure, which DFT may not use (16 atoms): 12 s on 4 vCPUs (AMD EPYC).", "r²SCAN single point, 2 runs (16 atoms): 14 s (75 k-points, light settings) and 20 s (16 k-points, spin-polarised) on 4 vCPUs (AMD EPYC).", "r²SCAN single point, 9 runs (spin-polarised, light settings): from 10 s to 46 s (both of those: 16 atoms, 75 k-points) on 16 vCPUs, summing to 3.1 min.", "r²SCAN relaxation, 5 runs (16 atoms): from 14 s (147 k-points, 2 steps) to 2.2 min (147 k-points, spin-polarised, 5 steps) on 16 vCPUs (AMD EPYC), summing to 3.7 min.", "r²SCAN single point with band energies (16 atoms, 147 k-points, bands at 90 k-points, spin-polarised): 2.6 min on 16 vCPUs (AMD EPYC).", "r²SCAN single point with density of states (16 atoms, 32 k-points, 256-point k-mesh for the density of states, spin-polarised): 46 s on 16 vCPUs (AMD EPYC).", "r²SCAN+SOC single point with density of states (16 atoms, 32 k-points, 256-point k-mesh for the density of states): 2.9 min on 16 vCPUs (AMD EPYC).", "Together these used 3.5 vCPU-hours."]}}